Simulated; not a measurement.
{"step": "BH2Br* → BHBr* + H*", "face": "Mo(110)", "about": "Part of a network of reactions for the thermal atomic layer deposition of Mo on itself. The slab was cut from the crystal at rev-vdW-DF2's lattice (a = 3.149 Å), and is 6.7 Å thick, with its lowest 50% of atoms held. In rev-vdW-DF2's tests of this slab with Cl, CO and an adatom, a finer k-mesh than the energies' moved an energy of adsorption by up to 0.03 eV (1.5%), a wider cell (where the site was the same) by 0.02 eV (0.8%), and more held layers by 0.02 eV (0.9%), where the percentages are of those energies' mean size. ", "method": "Plane-wave PAW DFT in our DFT code. rev-vdW-DF2 made the structures and vibrations, from starts that learned potentials proposed, and r²SCAN+rVV10, optB88-vdW and RPBE are single points on those structures. optB88-vdW is close kin to rev-vdW-DF2, so their agreement shows little, and RPBE has no dispersion, so it binds large fragments too weakly. A star marks what is adsorbed. Each fragment is alone in its cell on a clean face, where a film that grows is crowded and rough. Energies are electronic, with no zero-point energy unless they say so. The slab is Mo64, with its lowest 32 atoms held, in a cell of 1.12 nm² by 22.5 Å, with a dipole correction. Its k-mesh is 2×2 shifted for structures and 3×3 for energies, which are extrapolated from a Gaussian smearing of 0.2 eV. Each energy had a search for lower electronic states. rev-vdW-DF2's also tested for a magnet, and the other methods have spin only where it found one. Wavenumbers are with the slab held still, so by the reduced mass the stretch of a bond to one of its atoms is too low, by up to about half where that atom is much the lighter. Reactants and products are each at their lowest found, and apart, from runs that aren't among those timed here. Free molecules and solids were relaxed in rev-vdW-DF2 too, in cells and meshes of their own, and each method has one cutoff for them and the slab. Atoms count as bonded within 1.22 times the sum of their covalent radii plus 0.1 Å, and hollows of different stacking aren't told apart.", "search": "The learned potential PET-MAD began 18 scans and 40 guesses with the bonds half made, and refined the lowest, which it also tried at 24 other places. Another learned potential climbed from 32 copies of the lowest tops. DFT tried 3 of the lowest paths, and a lower one may exist. Moves between sites and conformers are taken to be faster than the step. One calculator jumped between all these structures, which is the likely cause of any warning on its trajectory's energy.", "known_errors": ["Against 15 barriers of small molecules on Ru, Rh, Ir and NiAl, derived from measurements (three are those of functionals that match molecular beams, one of them RPBE), the mean absolute error was 0.41 eV (46% of the mean size) in rev-vdW-DF2, 0.50 (55%) in r²SCAN+rVV10, 0.35 (39%) in optB88-vdW and 0.16 (18%) in RPBE. On average rev-vdW-DF2 put the 7 from the gas 0.56 eV (77%) too low, the 5 splittings on the surface 0.29 eV (31%) too low and the 3 recombinations 0.28 eV (22%) too high. In rev-vdW-DF2, 29 differences between them of over 0.2 eV (0.87 on average) were 58% off, and 86% had the right sign. So rev-vdW-DF2 missed our pass mark (0.2 eV and 25%, with differences under 50% off and 85% right in sign). RPBE met it. Trends between faces are barely tested. No measured case had a halogen, a precursor or a large ligand, or was on Mo or a silicide.", "A random 162 steps were searched again on PET-MAD alone, about three times as hard and from another seed. In rev-vdW-DF2 its top was over 0.1 eV lower (about 14% of a typical barrier) in 24, and that much higher in 11. Only 10 of the lower ones were converged saddles that lead to the products, and those were at most 0.5 eV lower.", "As a test of the program alone, VASP made r²SCAN+rVV10 single points on the same structures for 1099 steps of smaller fragments without spin. Its barriers differed from our DFT code's by a mean 0.004 eV (0.6% of their mean size), and by at most 0.03."], "outcome": "The top is a saddle that was converged on DFT's forces, with a negative curvature along its mode. DFT relaxations from its two sides gave the structures before and after it. Those could stop at 0.05 eV/Å, so either may be a shelf and no true minimum.", "top_above_the_reactants_eV": {"rev-vdW-DF2": 0.54, "r²SCAN+rVV10": 0.53, "optB88-vdW": 0.58, "RPBE": 0.51, "range": "0.07 eV, 13% of their mean size (0.05 eV without RPBE)"}, "top_above_the_free_molecule_eV": {"rev-vdW-DF2": -2.4, "r²SCAN+rVV10": -2.66, "optB88-vdW": -2.24, "RPBE": -1.64, "range": "1.02 eV, 46% of their mean size (0.42 eV without RPBE)", "signs": "agree"}, "reaction_energy_eV": {"rev-vdW-DF2": -0.01, "r²SCAN+rVV10": -0.07, "optB88-vdW": 0.02, "RPBE": -0.04, "range": "0.09 eV, of values near zero (0.09 eV without RPBE)", "signs": "too near zero to tell"}, "rates": {"about": "By transition-state theory, at kT/h over the highest in free energy of the top and the two sides, with no tunnelling, diffusion or count of equivalent paths. Where two fragments meet, a constant is per site, and is to be multiplied by both coverages. The adsorbate's atoms vibrate harmonically on a rigid slab, with imaginary modes and those under 50 cm⁻¹ raised to that, which understates the entropy of what is loosely bound.", "°C": [200, 300, 400], "forward": {"rev-vdW-DF2_zero_point_change_to_the_top_eV": -0.11, "rev-vdW-DF2_prefactor_over_the_top_at_300_°C_per_s": "1.9e+13", "log10_rate_constant_per_s": {"rev-vdW-DF2": [8.6, 9.5, 10.1], "r²SCAN+rVV10": [8.7, 9.6, 10.2], "optB88-vdW": [8.2, 9.2, 9.9], "RPBE": [8.9, 9.7, 10.3], "range": [0.7, 0.5, 0.4], "range_without_RPBE": [0.5, 0.4, 0.3]}}, "backward": {"rev-vdW-DF2_zero_point_change_to_the_top_eV": -0.02, "rev-vdW-DF2_prefactor_over_the_top_at_300_°C_per_s": "6.3e+12", "log10_rate_constant_per_s": {"rev-vdW-DF2": [7.2, 8.2, 8.9], "r²SCAN+rVV10": [6.6, 7.7, 8.5], "optB88-vdW": [7.1, 8.1, 8.8], "RPBE": [7.1, 8.1, 8.8], "range": [0.6, 0.5, 0.4], "range_without_RPBE": [0.6, 0.5, 0.4]}}, "from_the_gas": {"about": "Of an ideal gas that is trapped at every collision, and then either leaves or takes this step, on 15 sites a nm².", "collisions_per_site_and_s_at_10_Pa": [8400.0, 7600.0, 7000.0], "log10_chance_per_collision": {"rev-vdW-DF2": [0.0, 0.0, 0.0], "r²SCAN+rVV10": [0.0, 0.0, 0.0], "optB88-vdW": [0.0, 0.0, 0.0], "RPBE": [0.0, 0.0, 0.0], "range": [0.0, 0.0, 0.0], "range_without_RPBE": [0.0, 0.0, 0.0]}}}, "in_rev-vdW-DF2": {"apart": {"BH2Br*": "B to 3 Mo; H to 1 Mo (×2); Br to 1 Mo", "BHBr*": "B to 4 Mo; H to 1 Mo; Br to 1 Mo", "H*": "H to 3 Mo"}, "along_the_path": {"before": {"eV_against_the_top_on_the_structures_mesh": -0.48, "parting_B1–H3_Å": 1.27, "bonded": "B to 3 Mo; H to 1 Mo (×2); Br to 1 Mo"}, "top": {"eV_against_the_top_on_the_structures_mesh": 0.0, "parting_B1–H3_Å": 1.85, "bonded": "B to 3 Mo; H to 1 Mo; H to 2 Mo; Br to 1 Mo"}, "after": {"eV_against_the_top_on_the_structures_mesh": -0.3, "parting_B1–H3_Å": 2.75, "bonded": "B to 3 Mo; H to 1 Mo; H to 3 Mo; Br to 1 Mo"}}, "at_the_top": {"bonds_to_the_slab_Å": {"B1–Mo(s)": [2.23, 2.28, 2.35], "H2–Mo(s)": [1.97], "H3–Mo(s)": [1.86, 2.13], "Br4–Mo(s)": [2.84]}, "own_bonds_Å": {"B1–H2": 1.28, "B1–Br4": 2.02}, "bader_charge_e": -0.94, "bader_charges_e": {"B1": 0.4, "H2": -0.53, "H3": -0.35, "Br4": -0.46}, "work_function_eV": {"clean": 4.84, "with_it": 4.74}, "d_band_centre_of_the_bonded_atoms_when_clean_eV": -0.21, "largest_move_of_a_slab_atom_Å": 0.11, "wavenumbers_cm-1": "703i 38 57 117 315 439 568 637 716 1140 1410 1966", "structure_Å": "B1 0.00 0.00 1.54; H2 -0.10 -1.23 1.89; H3 1.85 0.08 1.47; Br4 -0.99 1.12 2.90; Mo(s) -0.56 -1.50 -0.01; Mo(s) -1.47 1.14 0.10; Mo(s) 1.29 1.12 0.02; Mo(s) 2.25 -1.46 0.06"}}, "notes": ["No barrier was sought between the gas and its adsorbed state."], "run_times": ["a search for a fragment's poses with the learned potential PET-MAD (68 atoms): 116 s on 16 vCPUs (AMD EPYC).", "a search for a step's saddles with the learned potential PET-MAD (68 atoms): 303 s on 16 vCPUs (Intel Xeon).", "rev-vdW-DF2 search for a saddle and its ends in our DFT code, with the learned potential PET-MAD choosing the steps, 2 runs (68 atoms): 906 to 1,055 s each on 16 vCPUs (Intel Xeon).", "rev-vdW-DF2 relaxation of a slab in our DFT code (64 atoms): 29 s on 16 vCPUs (AMD EPYC).", "rev-vdW-DF2 single point on a slab in our DFT code, with a search for lower electronic states, 3 runs (64 to 68 atoms): 19 to 616 s each on 16 vCPUs (AMD EPYC, Intel Xeon).", "r²SCAN+rVV10 single point on a slab in our DFT code, with a search for lower electronic states, 2 runs (64 to 68 atoms): 123 to 331 s each on 16 vCPUs (AMD EPYC, Intel Xeon).", "optB88-vdW single point on a slab in our DFT code, with a search for lower electronic states, 2 runs (64 to 68 atoms): 37 to 107 s each on 16 vCPUs (AMD EPYC, Intel Xeon).", "RPBE single point on a slab in our DFT code, with a search for lower electronic states, 2 runs (64 to 68 atoms): 32 to 42 s each on 16 vCPUs (AMD EPYC).", "searches for saddles and their ends with a learned potential, and not DFT (68 atoms): 10 s on one shared H100.", "rev-vdW-DF2 force constants of an adsorbate by finite differences in our DFT code (68 atoms): 1,107 s on 16 vCPUs (Intel Xeon)."]}